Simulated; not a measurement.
{"formula": "SrRhIrSn2", "space_group": "P4/nmm", "property": "Mössbauer parameters", "of": {"nucleus": "193Ir"}, "method": {"name": "r²SCAN", "program": "dft", "known_error": "These runs use's own PAW data, which differ from the ground state's."}, "notes": ["Spin–orbit coupling is left out, which can move the gradients at and beside Ir and Sn. In our tests it moved some heavy elements' by next to nothing, and Bi's in Bi₂Se₃ by over half.", "The line was fitted to shifts from −2.26 to +0.26 mm/s, so one outside that range may be further off."], "values": {"sites": {"Ir": {"isomer_shift_mm_per_s": 0.38, "quadrupole_splitting_mm_per_s": -1.13, "Vzz_1e21_V_per_m2": -7.33, "asymmetry": 0, "Vzz_axis": "along c (towards a neighbouring Sn)"}}}, "structure": {"origin_choice": 2, "cell": {"a": 4.554, "c": 10.733}, "sites": [["Sr", "2c", 0.25, 0.25, 0.2459], ["Rh", "2a", 0.75, 0.25, 0], ["Ir", "2c", 0.25, 0.25, 0.631], ["Sn", "2b", 0.75, 0.25, 0.5], ["Sn", "2c", 0.25, 0.25, 0.8762]], "relaxed_in": "r²SCAN", "starting_structure": "a calculated one from the Open Quantum Materials Database"}, "ground_state": {"method": "r²SCAN", "program": "dft", "energy_above_hull_meV_per_atom": 0, "magnetic_order": "none"}, "notes_on_the_results": {"notes": ["The parameters are for atoms at rest. Velocities are for the γ ray of 73 keV. The splitting has the sign of eQVzz, for the ground level's tabulated quadrupole moment Q of +751 mb (Stone, IAEA, INDC(NDS)-0833, 2021).", "By Löwdin's projections in the DFT code, Ir's d orbitals hold 8.27 electrons, and dxy + dx²−y² − (dxz + dyz)/2 − dz² is +0.02, with z along the axis of Vzz. These counts move charge from anions to cations, so they compare only between sites with like neighbours, and to about 0.03 electron. A positive imbalance makes Vzz more positive, but uneven p orbitals, which aren't counted, often outweigh it.", "The isomer shift is against Ir metal, from the density at the nucleus by a straight line that is fitted to the measured shifts of 7 sites. So few sites make the known error itself unsure, and five of them are complex ions, which we calculated in salts of our own choice."]}, "run_times": {"this_property": ["r²SCAN single point with electric field gradients (10 atoms, 1,800 k-points): 85 s on 4 vCPUs (Intel Xeon).", "r²SCAN single point with electric field gradients on a coarser k-mesh as a check (10 atoms, 784 k-points): 42 s on 4 vCPUs (Intel Xeon).", "r²SCAN single point (10 atoms, 384 k-points): 24 s on 4 vCPUs (AMD EPYC).", "Together these used 10 vCPU-minutes."]}}